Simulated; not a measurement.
{"series": "MoOF4* → MoOF3* + F* on Mo(110)", "what_changes": "the layer that covers the face", "about": "These values are gathered from the members' own records, and the series may have further members that aren't given here. A pair of members is compared in the methods that have both. The methods disagree on it if two put it in opposite orders, each by more than any stated margin, and it's otherwise too close to tell if one is within that margin. Signs are counted likewise. A percentage is null where the mean size is within the margin. Agreement between methods doesn't show that they're right.", "quantities": [{"quantity": "the top above the free molecule, in eV", "methods_and_checks": ["Plane-wave PAW DFT. rev-vdW-DF2 made the structures and vibrations, from starts that learned potentials proposed, and r²SCAN+rVV10, optB88-vdW and RPBE are single points on those structures. optB88-vdW is close kin to rev-vdW-DF2, so their agreement shows little. RPBE has no dispersion, so it binds large fragments too weakly, to the slab and to each other. A star marks what is adsorbed. Energies are electronic, with no zero-point energy unless they say so. PET-MAD ran with D3 dispersion. A covered cell keeps its whole layer, and no barrier to getting through that is counted. Against 15 barriers of small molecules on Ru, Rh, Ir and NiAl, derived from measurements (three are those of functionals that match molecular beams, one of them RPBE), the mean absolute error was 0.41 eV (46% of the mean size) in rev-vdW-DF2, 0.50 (55%) in r²SCAN+rVV10, 0.35 (39%) in optB88-vdW and 0.16 (18%) in RPBE. On average rev-vdW-DF2 put the 7 from the gas 0.56 eV (77%) too low, the 5 splittings on the surface 0.29 eV (31%) too low and the 3 recombinations 0.28 eV (22%) too high. In rev-vdW-DF2, 29 differences between them of over 0.2 eV (0.87 on average) were 58% off, and 86% had the right sign. So rev-vdW-DF2 missed our pass mark (0.2 eV and 25%, with differences under 50% off and 85% right in sign). RPBE met it. Trends between faces are barely tested. No measured case had a halogen, a precursor or a large ligand, or was on Mo or a silicide. That check is of clean faces. Among spectators only two values were checked, water's binding among O on Ru and CO's barrier to burning among O on Rh (with 0.44 of a layer, against the measured 0.5), and the mean absolute error was 0.18 eV (20% of the mean size) in rev-vdW-DF2, 0.33 (37%) in r²SCAN+rVV10, 0.18 (21%) in optB88-vdW and 0.27 (30%) in RPBE. These are too few for a pass."], "members": [{"member": "none", "rev-vdW-DF2": -3.43, "r²SCAN+rVV10": -4.1, "optB88-vdW": -3.53, "RPBE": -1.64}, {"member": "C2H5*, 4 in the cell, or 3.6 a nm²", "note": "Its own record lists doubts.", "rev-vdW-DF2": -2.95, "r²SCAN+rVV10": -3.57, "optB88-vdW": -3.17, "RPBE": -0.97}, {"member": "CH3*, 8 in the cell, or 7.1 a nm²", "note": "Its own record lists doubts. ", "rev-vdW-DF2": -1.38, "r²SCAN+rVV10": -2.08, "optB88-vdW": -1.51, "RPBE": 1.04}, {"member": "CO*, 12 in the cell, or 10.7 a nm²", "note": "Its own record lists doubts.", "rev-vdW-DF2": -0.54, "r²SCAN+rVV10": -1.07, "optB88-vdW": -0.65, "RPBE": 1.44}, {"member": "F*, 12 in the cell, or 10.7 a nm²", "note": "Its own record lists doubts. ", "rev-vdW-DF2": -2.21, "r²SCAN+rVV10": -2.87, "optB88-vdW": -2.24, "RPBE": -0.38}, {"member": "H*, 12 in the cell, or 10.7 a nm²", "note": "The saddle's mode hardly changes the reacting Mo–F distance, so it's mainly another motion, such as a turn, a slide or an approach to the slab. Its own record lists doubts.", "r²SCAN+rVV10": -3.03, "optB88-vdW": -2.63, "RPBE": -1.02}, {"member": "NH*, 12 in the cell, or 10.7 a nm²", "note": "Its own record lists doubts. ", "rev-vdW-DF2": -1.86, "r²SCAN+rVV10": -2.33, "optB88-vdW": -1.95, "RPBE": 0.0}, {"member": "O*, 12 in the cell, or 10.7 a nm²", "note": "Its own record lists doubts. ", "r²SCAN+rVV10": -1.7, "optB88-vdW": -1.3, "RPBE": 0.23}, {"member": "Si*, 12 in the cell, or 10.7 a nm²", "note": "Its own record lists doubts.", "rev-vdW-DF2": -0.76, "r²SCAN+rVV10": -1.06, "optB88-vdW": -0.89, "RPBE": -0.09}, {"member": "Al*, 16 in the cell, or 14.3 a nm²", "note": "Its own record lists doubts.", "rev-vdW-DF2": -3.06, "r²SCAN+rVV10": -3.75, "optB88-vdW": -3.28, "RPBE": -1.83}, {"member": "Zn*, 16 in the cell, or 14.3 a nm²", "note": "Its own record lists doubts.", "rev-vdW-DF2": -0.52, "r²SCAN+rVV10": -1.06, "optB88-vdW": -0.73, "RPBE": 0.33}, {"member": "B*, 26 in the cell, or 23.2 a nm²", "note": "The reactants are still whole on both sides of this saddle, so it only changes how they're bound. Its own record lists doubts.", "rev-vdW-DF2": -0.43, "r²SCAN+rVV10": -0.64, "optB88-vdW": -0.55, "RPBE": 0.27}]}]}